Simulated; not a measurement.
{"material": "Cu₃Sn with Co on 6 of 30 Cu sites", "family": "alloyed compounds of solder joints and wire bonds", "design": {"compound": "Cu3Sn", "pad_additive": "Co", "pad_percent": 20, "solder_additive": "none", "solder_percent": 20}, "method": "r²SCAN with PAW at 550 eV and 0.25 eV of Methfessel–Paxton smearing, on a k-mesh that stands for a block about 54 Å wide (80 Å for cells of up to eight atoms). The cell and atoms are relaxed within their starting symmetry, from a measured structure or a listed one that a learned potential may have relaxed. Additives sit where the learned potential PET-MAD, by relaxing candidates, finds them lowest. The elements and rivals were relaxed beforehand in the same way. Where a crystal has no moments and its bands overlap by under 0.4 eV, its gap is given too, in r²SCAN and HSE06, without spin–orbit coupling.", "check_against_measurements": {"summary": "For plain compounds the change of volume passed its check against diffraction, where differences between two missed by 1.6 percentage points (root mean square, 106 crystals), or 2.1 for those of Fe and Co (19). So did an additive's effect on it in alloys without Fe or Co, missing by 0.8 in 10 series. The heat was compared with calorimetry on 52 crystals, and on 11 additions, whose effects it missed by 3.7 kJ for each mole of atoms, against a bar of 2.5, and the energy above rivals is unchecked.", "properties": {"change of volume": {"bar": "missed, with an error in an additive's effect of 1.01 percentage points in alloys with Fe or Co, the only ones that missed, against a bar of 1 and 1.7 for predicting no change", "least_change_taken_as_resolved": "2.2 percentage points"}, "heat of reaction": {"bar": "missed, with an error in a change of 11 kJ for each mole of atoms, against a bar of 8 and 27 for predicting no change", "least_change_taken_as_resolved": "11.1 kJ/mol of atoms"}}}, "no_result": "The electrons did not reach self-consistency.", "run_times": ["search of arrangements with the learned potential PET-MAD (40 atoms): 320 s on 16 vCPUs (AMD EPYC).", "a step, with no result: 8,328 s on 16 vCPUs (Intel Xeon)."]}